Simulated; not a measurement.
{"formula": "Mo5Si3", "space_group": "I4/mcm", "property": "dilute substitutional solute", "of": {"solute": "Ba"}, "method": {"name": "r²SCAN supercell, relaxed in a fixed cell and corrected for its strain", "program": "dft", "known_error": "In pure non-magnetic metals, plain r²SCAN missed 22 measured heats of solution by 0.13 eV on average and up to 0.5, 32 changes of volume by 0.6 Å³ and up to 3.8, with transition metals' the worst, and 18 bindings with a vacancy by 0.07 eV and up to 0.2, and all three heats at saturation were 0.3 to 0.7 eV too high; no compound was checked."}, "notes": ["One atom of Ba took the place of one of Mo or Si in a supercell of 48 atoms that repeats every 9.6 Å, and the atoms were relaxed in the fixed cell. Each of four unlike sites was calculated.", "No site between the atoms was calculated. Each relaxation kept its starting symmetry, so a lower form with less would have been missed. Zero-point motion and the entropy of vibrations are left out.", "An element's sites are numbered in the order in which the structure lists them."], "structure": {"cell": {"a": 9.64, "c": 4.895}, "sites": [["Mo", "4b", 0, 0.5, 0.25], ["Mo", "16k", 0.0768, 0.2239, 0], ["Si", "4a", 0, 0, 0.25], ["Si", "8h", 0.1672, 0.6672, 0]], "relaxed_in": "r²SCAN", "starting_structure": "a measured one from the Crystallography Open Database"}, "values": {"replaces": "Mo", "site": ["Mo", "16k", 0.0768, 0.2239, 0], "heat_of_solution_from_its_element_eV": 6.0, "chemical_potential_of_the_replaced_atom_for_that_heat_from_its_element_eV": -0.31, "heat_of_solution_at_saturation_eV": 6.43, "change_of_volume_Å3_per_solute_atom": 16.5}, "ground_state": {"method": "r²SCAN", "program": "dft", "energy_above_hull_meV_per_atom": 0, "magnetic_order": "none"}, "notes_on_the_results": {"notes": ["Its heat of solution on Mo2 is 6.00 eV, counted from bcc Ba (space group Im-3m). That is for the growth of the host that favours the solute most, with a chemical potential, counted from the element at 0 K, of −0.31 eV for Mo, in equilibrium with solid MoSi₂ from the Materials Project. It would be 7.73 eV on Mo1, 7.87 eV on Si2 and 9.93 eV on Si1, in the growth that favours each. So those differences aren't site preferences. In a growth in which the host is poorest in Mo, the Ba prefers the site of Mo2 to that of Si2 by 2.07 eV. In a growth in which the host is poorest in Si, the Ba prefers the site of Mo2 to that of Si2 by 1.76 eV. At saturation the heat on Mo2 is 6.43 eV, with chemical potentials, counted from the elements at 0 K, of −0.31 eV for Ba and −0.19 eV for Mo, in equilibrium with solid Mo₃Si from the Materials Project and solid BaSi from the Materials Project. The higher that is, the less dissolves.", "Relaxing moves the nearest atoms: 6 Si by 0.06 to 0.26 Å outwards; 5 Mo by 0.10 Å outwards on average. By the cell's stress and the host's bulk modulus, each atom of Ba would swell the crystal by 16.5 Å³, or 116% of a mean atom's volume. For the fixed cell's strain, 0.21 eV has been taken off its energy there. For so large a misfit, larger cells changed the heats by up to 0.2 eV in our tests. No moment was put on the solute."]}, "run_times": {"this_property": ["Choice of a supercell: 2 s on 16 vCPUs (AMD EPYC).", "r²SCAN single point, 11 runs: from 30 s (48 atoms, 3×3×3 k-mesh, spin-polarised) to 2.5 min (48 atoms, 200 k-points) on 16 vCPUs (AMD EPYC), summing to 12 min.", "r²SCAN relaxation in a fixed cell, 8 runs (48 atoms, 3×3×3 k-mesh): from 26 s (5 steps) to 49 s (8 steps) on 16 vCPUs (AMD EPYC), summing to 4.9 min.", "Together these used 4.6 vCPU-hours.", "Its runs, timed or not, include those on the perfect crystal, but not any shared ones behind its elements' energies and its competing phases."]}}